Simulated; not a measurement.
{"formula": "MoRhP2", "space_group": "P6_3/mmc", "property": "relaxed structure and formation energy", "method": {"name": "r²SCAN", "program": "dft", "known_error": "On compounds other than oxides and halides in our tests, it missed measured formation enthalpies by 0.06 eV per atom and volumes by 1.6% on average. Its competing phases and elements may have used any of our builds. Put on one zero, their energies agreed within 0.13 meV per atom in nine of ten, but about one magnetic run in fifty ended in another state."}, "notes": ["A learned potential took the relaxation's first steps, and DFT finished it. No distortion of lower symmetry was looked for, except any that an order of spins or orbitals brings, so the crystal may be unstable against one.", "The hull is built from a list of measured and predicted phases of these elements, in the same method. Most of those were relaxed by a learned potential and then loosely by DFT, which in a few left the potential's cell as it was.", "In our tests the cohesive energies of 22 transition metals missed by 0.4 eV per atom on average, and a compound carries its elements' errors in proportion.", "The states at the Fermi level are averaged over about 0.1 eV.", "The formation energy is relative to bcc Mo, fcc Rh and black P (measured enthalpies usually start from red P or else from white P, which lies higher).", "Our list of phases has no other structure of this formula, so none was compared."], "structure": {"cell": {"a": 3.388, "c": 11.63}, "sites": [["Mo", "2b", 0, 0, 0.25], ["Rh", "2a", 0, 0, 0], ["P", "4f", "1/3", "2/3", 0.1206]], "relaxed_in": "r²SCAN", "before_relaxation": {"source": "a calculated one from the Alexandria database", "space_group": "P6_3/mmc", "cell": {"a": 3.402, "c": 11.703}, "sites": [["Mo", "2b", 0, 0, 0.25], ["Rh", "2a", 0, 0, 0], ["P", "4f", "1/3", "2/3", 0.1212]]}}, "values": {"formation_energy_eV_per_atom": -0.681, "energy_above_hull_meV_per_atom": 70, "cohesive_energy_eV_per_atom": 5.14, "band_gap_eV": 0.0, "states_at_fermi_level_per_eV_per_atom": 0.42, "unenhanced_sommerfeld_coefficient_mJ_per_K2_per_mol_of_atoms": 0.99, "density_g_per_cm3": 7.49, "volume_Å3_per_atom": 14.45, "magnetic_order": "none", "dimensions_of_bonding": 3, "is_polar": false, "nearest_neighbours_Å": {"Rh–P": 2.41, "Mo–P": 2.47}, "neighbours": {"Mo": "6 P at 2.47 Å and 2 Rh at 2.91 Å [MoP₆ trigonal prism]", "Rh": "6 P at 2.41 Å and 2 Mo at 2.91 Å [RhP₆ octahedron]", "P": "3 Rh at 2.41 Å and 3 Mo at 2.47 Å"}, "shortest_distances_of_other_pairs_Å": {"Mo–Mo": 3.39, "Rh–Rh": 3.39}, "lowest_mixture_of_other_formulas": [{"formula": "MoP", "space_group": "P-6m2", "share_of_atoms": 0.5, "formation_energy_eV_per_atom": -0.709, "structure_is_from": "the Materials Project"}, {"formula": "RhP2", "space_group": "P2_1/c", "share_of_atoms": 0.25, "formation_energy_eV_per_atom": -0.741, "structure_is_from": "the Materials Project"}, {"formula": "Rh2P", "space_group": "Fm-3m", "share_of_atoms": 0.25, "formation_energy_eV_per_atom": -0.844, "structure_is_from": "the Materials Project"}], "energy_above_that_mixture_meV_per_atom": 70}, "notes_on_the_results": {"notes": ["Through its 6 P, Mo shares faces with 2 Rh, edges with 6 Mo, and corners with 12 Rh. Through its 6 P, Rh shares faces with 2 Mo, edges with 6 Rh, and corners with 12 Mo.", "The relaxed crystal is itself among the listed phases, one built by analogy with a form of MoCoP₂.", "No lower state came from starting with parallel or opposed spins."]}, "run_times": {"relaxation_and_ground_state": ["The learned potential PET-MAD, first guess at the structure, which DFT may not use (8 atoms): 11 s on 4 vCPUs (AMD EPYC).", "r²SCAN single point, 10 runs: from 9 s (8 atoms, 324 k-points, light settings) to 58 s (16 atoms, 242 k-points, spin-polarised, light settings) on 4 vCPUs (Intel Xeon), summing to 3.1 min.", "r²SCAN single point, 2 runs (16 atoms, 162 k-points, spin-polarised, light settings): 7 to 11 s each on 16 vCPUs.", "r²SCAN relaxation (8 atoms, 484 k-points, 6 steps): 25 s on 4 vCPUs (Intel Xeon).", "r²SCAN single point with band energies (8 atoms, 576 k-points, bands at 180 k-points): 30 s on 4 vCPUs (Intel Xeon).", "Together these used 22 vCPU-minutes."]}}